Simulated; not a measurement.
{"formula": "MoS2", "space_group": "R3m", "property": "a dopant's or impurity's charge states, levels and formation energy", "of": {"defect": "Ir on Mo's site"}, "series": ["Guests on Mo's site in MoS2 (R3m)", "Ir on Mo's site in different crystals"], "results": {"r²SCAN+rVV10": {"method": {"name": "r²SCAN+rVV10 supercell at one k-point, searched from several starting structures in PBEsol, corrected for its size, and set against HSE06's band edges, with the energies of the states that are stable or nearly so from a larger supercell of 96 atoms at four k-points", "program": "VASP 6.6.1 for the supercells and the alignment of the band edges, and our DFT code for the host's permittivities, gap in HSE06 and competing phases, with our own scripts for the search, the relaxations and the size correction", "known_error": "As it's run here, against 33 measured levels of 4d and 5d metals on a site (21 in Si or Ge), this method was 0.18 eV off on average, or 14% of the gap (35% at worst), and mostly too high, where guessing mid-gap is 26% off. Any that it didn't find in the gap (5) count as at its edge. That passed our mark. The tests of the method as it's run here weren't blind: the calculation, and our rules for which values count, were refined after results on those cases had been seen, though nothing was fitted to them. Formation energies were checked only for 8 interstitial 3d metals in Si, and were 0.43 eV (16%) from measured ones on average, and mostly too low.", "formation_energies": "They are VASP's, all lowered by 0.01 eV, which is our DFT code's difference from it on single points at a charge of 0, each with its own elements. That is because VASP's PAW files here are lighter."}, "values": {"host_band_gap_in_HSE06_eV": 1.43, "stable_charges": [1, 0, -1, -2], "transition_levels": [{"charges": "+1/0", "above_valence_band_eV": 0.59, "below_conduction_band_eV": 0.84}, {"charges": "0/-1", "above_valence_band_eV": 0.79, "below_conduction_band_eV": 0.63}, {"charges": "-1/-2", "above_valence_band_eV": 1.34, "below_conduction_band_eV": 0.09}], "formation_energy_with_fermi_level_at_valence_band_top_eV": {"+2": 2.4, "+1": 2.4, "0": 2.99, "-1": 3.78, "-2": 5.12, "-3": 6.75}, "formation_energy_with_fermi_level_in_mid_gap_eV": 2.99, "growth_for_these_energies": {"favours_the_defect": "most", "chemical_potentials_from_elements_at_0_K_eV": {"Ir": -0.39, "Mo": -1.77}, "in_equilibrium_with": ["solid IrS₂ from the Materials Project"]}, "unpaired_electrons": {"+1": 0, "0": 1, "-1": null, "-2": 1}, "capture_of_a_carrier": {"check_of_the_relaxation_energy": {"method": "r²SCAN+rVV10 in VASP, on its own structures, corrected for each cell's size", "in_the_first_supercell_at_one_k_point_eV": 0.17, "in_96_atoms_with_four_k_points_eV": 0.19}, "charge_before": -1, "captures": "hole", "zero_phonon_line_eV": 0.79, "relaxation_energy_eV": 0.17, "mean_phonon_energy_meV": null, "huang_rhys_factor": null, "classical_barrier_to_nonradiative_capture_eV": null, "emission_peak_if_radiative_eV": 0.62, "emission_width_at_300_K_eV": null}}, "bader_charges": {"method": "Bader's partition of r²SCAN+rVV10's density in our DFT code, on VASP's structures and spins, in units of e. They are usually much smaller than formal charges.", "by_the_cell's_charge": {"+1": {"guest": 0.4, "atom_that_it_replaces": 1.33, "nearest_neighbours": [{"element": "S", "count": 6, "mean_charge": -0.47, "in_the_perfect_crystal": -0.66}]}, "0": {"guest": 0.42, "atom_that_it_replaces": 1.33, "nearest_neighbours": [{"element": "S", "count": 6, "mean_charge": -0.51, "in_the_perfect_crystal": -0.66}]}, "−1": {"guest": 0.32, "atom_that_it_replaces": 1.33, "nearest_neighbours": [{"element": "Mo", "count": 1, "mean_charge": 1.33, "in_the_perfect_crystal": 1.33}, {"element": "S", "count": 5, "mean_charge": -0.56, "in_the_perfect_crystal": -0.66}]}, "−2": {"guest": 0.33, "atom_that_it_replaces": 1.33, "nearest_neighbours": [{"element": "Mo", "count": 2, "mean_charge": 1.34, "in_the_perfect_crystal": 1.33}, {"element": "S", "count": 5, "mean_charge": -0.59, "in_the_perfect_crystal": -0.66}]}}}, "second_code": {"method": "Our DFT code repeated the stable states in r²SCAN+rVV10 as single points on VASP's structures and spins, with its own PAW files and its own energies of the elements. It then searched each for a lower electronic state, with the spin free and the atoms held. The structures, the band edges, any change in a larger supercell and any hydrogen-like estimate are taken from the first calculation, so those aren't checked.", "levels_above_valence_band": {"(+1/0)": {"VASP_eV": 0.59, "dft_eV": 0.59, "difference_as_percent_of_the_gap": -0.1}, "(0/−1)": {"VASP_eV": 0.79, "dft_eV": 0.78, "difference_as_percent_of_the_gap": -0.8}, "(−1/−2)": {"VASP_eV": 1.34, "dft_eV": 1.3, "difference_as_percent_of_the_gap": -2.5}}, "formation_energy_from_the_elements_in_mid_gap": {"VASP_eV": 4.38, "dft_eV": 4.37, "difference_as_percent": -0.3}, "search_by_charge": {"+1": "It found no state more than 0.05 eV lower.", "0": "It found no state more than 0.05 eV lower.", "−1": "It found no state more than 0.05 eV lower.", "−2": "It found no state more than 0.05 eV lower."}}, "g0w0": {"method": "Our DFT code ran G₀W₀ from r²SCAN, without spin–orbit coupling, on the host's own cell, with a k-mesh of 9×9×4, and on the defect's closed shells, with the supercell's 48 sites and one k-point. A closed shell's quasiparticle gives the level with the atoms held, and our own code corrects that for the cell's size, taking its charge as a point. It also adds the change that treating the layers as dielectric slabs makes to r²SCAN+rVV10's level in that cell. VASP's energy of the relaxation that follows is added where an electron leaves, and subtracted where one arrives. A level that takes several electrons at once is the mean of its steps. These levels weren't converged in the cell's size or checked against measurements, and a d or f level can depend strongly on the functional from which G₀W₀ starts.", "host's_gap_eV": 1.37, "levels": {"(+1/0)": {"r²SCAN+rVV10's_level_as_percent_of_HSE06's_gap": 41, "G₀W₀'s_level_above_its_valence_band_eV": 0.49, "as_percent_of_its_gap": 36, "steps": [{"from_charge": 1, "to_charge": 0, "G₀W₀'s_level_with_the_atoms_held_eV": 0.56, "r²SCAN+rVV10's_relaxation_energy_eV": 0.06}]}, "(0/−1)": {"r²SCAN+rVV10's_level_as_percent_of_HSE06's_gap": 56, "G₀W₀'s_level_above_its_valence_band_eV": 0.7, "as_percent_of_its_gap": 51, "steps": [{"from_charge": -1, "to_charge": 0, "G₀W₀'s_level_with_the_atoms_held_eV": 0.54, "r²SCAN+rVV10's_relaxation_energy_eV": 0.17, "change_in_a_larger_supercell_eV": -0.01}]}, "(−1/−2)": {"r²SCAN+rVV10's_level_as_percent_of_HSE06's_gap": 94, "G₀W₀'s_level_above_its_valence_band_eV": 1.35, "as_percent_of_its_gap": 99, "steps": [{"from_charge": -1, "to_charge": -2, "G₀W₀'s_level_with_the_atoms_held_eV": 1.45, "r²SCAN+rVV10's_relaxation_energy_eV": 0.11, "change_in_a_larger_supercell_eV": 0.02}]}}}}, "HSE06": {"method": {"name": "HSE06 supercell at one k-point, with the atoms relaxed from where r²SCAN+rVV10 left them after a search in PBEsol, and corrected for its size, with r²SCAN+rVV10's changes of energy in a larger supercell of 96 atoms at four k-points", "program": "Our DFT code, after the semilocal runs in VASP 6.6.1, with our own scripts for the search, the relaxations and the size correction", "known_error": "As it's run here, against 33 measured levels of 4d and 5d metals on a site (21 in Si or Ge), this method was 0.12 eV off on average, or 10% of the gap (32% at worst), and mostly too high, where guessing mid-gap is 26% off. Any that it didn't find in the gap (6) count as at its edge. That passed our mark. The tests of the method as it's run here weren't blind: the calculation, and our rules for which values count, were refined after results on those cases had been seen, though nothing was fitted to them."}, "values": {"host_band_gap_eV": 1.3, "stable_charges": [1, 0, -1, -2], "transition_levels": [{"charges": "+1/0", "above_valence_band_eV": 0.44, "below_conduction_band_eV": 0.86}, {"charges": "0/-1", "above_valence_band_eV": 0.78, "below_conduction_band_eV": 0.52}, {"charges": "-1/-2", "above_valence_band_eV": 1.14, "below_conduction_band_eV": 0.16}], "capture_of_a_carrier": {"check_of_the_relaxation_energy": {"method": "r²SCAN+rVV10 in VASP, on its own structures, corrected for each cell's size", "in_the_first_supercell_at_one_k_point_eV": 0.17, "in_96_atoms_with_four_k_points_eV": 0.19}, "charge_before": -1, "captures": "hole", "zero_phonon_line_eV": 0.78, "relaxation_energy_eV": 0.34, "mean_phonon_energy_meV": null, "huang_rhys_factor": null, "classical_barrier_to_nonradiative_capture_eV": null, "emission_peak_if_radiative_eV": 0.44, "emission_width_at_300_K_eV": null}}}, "DD-RSH-CAM": {"method": {"name": "DD-RSH-CAM supercell at one k-point, with the atoms relaxed from where r²SCAN+rVV10 left them after a search in PBEsol, and corrected for its size, with r²SCAN+rVV10's changes of energy in a larger supercell of 96 atoms at four k-points", "program": "Our DFT code, after the semilocal runs in VASP 6.6.1, with our own scripts for the search, the relaxations and the size correction", "known_error": "As it's run here, against 31 measured levels of 4d and 5d metals on a site (21 in Si or Ge), this method was 0.17 eV off on average, or 13% of the gap (32% at worst), and mostly too high, where guessing mid-gap is 25% off. Any that it didn't find in the gap (6) count as at its edge. That passed our mark. It gave no value for 2 more. The tests of the method as it's run here weren't blind: the calculation, and our rules for which values count, were refined after results on those cases had been seen, though nothing was fitted to them."}, "values": {"host_band_gap_eV": 1.32, "stable_charges": [1, 0, -1, -2], "transition_levels": [{"charges": "+1/0", "above_valence_band_eV": 0.42, "below_conduction_band_eV": 0.91}, {"charges": "0/-1", "above_valence_band_eV": 0.76, "below_conduction_band_eV": 0.56}, {"charges": "-1/-2", "above_valence_band_eV": 1.11, "below_conduction_band_eV": 0.21}], "capture_of_a_carrier": {"check_of_the_relaxation_energy": {"method": "r²SCAN+rVV10 in VASP, on its own structures, corrected for each cell's size", "in_the_first_supercell_at_one_k_point_eV": 0.17, "in_96_atoms_with_four_k_points_eV": 0.19}, "charge_before": -1, "captures": "hole", "zero_phonon_line_eV": 0.76, "relaxation_energy_eV": 0.29, "mean_phonon_energy_meV": null, "huang_rhys_factor": null, "classical_barrier_to_nonradiative_capture_eV": null, "emission_peak_if_radiative_eV": 0.47, "emission_width_at_300_K_eV": null}}}}, "formation_energy_from_the_elements_in_mid_gap": {"about": "The guest comes from its element at 0 K, and any atom that it replaces returns to its own, so no compound limits their chemical potentials. The Fermi level is in the middle of HSE06's gap, and each method has its own lowest charge there. The elements have r²SCAN's structures and magnetic orders in each method, but for weak moments and moves worth under 0.05 eV, and any change that r²SCAN found in a larger supercell is added in each. Unless it's noted otherwise, the r²SCAN and rev-vdW-DF2 values are VASP's, shifted by our DFT code's difference from it on single points in r²SCAN. The HSE06 value comes from the same code and supercells as its levels, with no dispersion forces. The rev-vdW-DF2 value comes from single points in VASP on r²SCAN's structures and spins, at each charge within 0.5 eV of the lowest in r²SCAN. HSE06's and rev-vdW-DF2's formation energies haven't been checked against measurements. HSE06's value rests on elemental Ir and Mo, and a hybrid is poorly suited to a metal with partly filled d bands.", "r²SCAN+rVV10": {"program": "VASP, shifted towards our DFT code", "charge": 0, "energy_eV": 4.37}, "HSE06": {"program": "our DFT code", "charge": 0, "energy_eV": 4.13, "by_charge_with_fermi_level_at_valence_band_top_eV": {"+1": 3.7, "0": 4.13, "−1": 4.91, "−2": 6.05}}, "rev-vdW-DF2": {"program": "VASP, shifted towards our DFT code", "charge": 0, "energy_eV": 4.29}, "agreement": {"on_the_sign": "they agree", "spread_eV": 0.24, "spread_as_percent_of_the_mean_size": 6}}, "explaining_quantities": {"about": "These are for the first supercell, and the charges that came out stable, except those whose energy is only an estimate. Each functional relaxes from the last one's structure, and stops once it's predicted to gain under 8 meV more (16 in r²SCAN, after its first step), so distances may be a few hundredths of an Å off its own minimum, or still the last one's. One k-point can split bonds that should be equal, by as much as 6% for a soft centre in a narrow gap, and so a splitting of that size doesn't show a real distortion. A guest's move off its site may be false too. Orbitals are Kohn–Sham ones at the supercell's one k-point, which misses the band edges, and count from that functional's own valence-band top with no correction for the cell's charge, so they aren't transition levels. The nearest atoms needn't all be bonded.", "host_band_edges_on_r²SCAN+rVV10's_structure_with_the_mean_potentials_aligned": {"r²SCAN+rVV10": {"valence_band_top_eV": 0.0, "conduction_band_bottom_eV": 1.03}, "HSE06": {"valence_band_top_eV": -0.29, "conduction_band_bottom_eV": 1.14}}, "host_static_permittivity_in_r²SCAN_principal_values": [5.9, 14.9, 14.9], "r²SCAN+rVV10": {"moments_and_shares": "within VASP's atomic spheres", "nearest_atoms_of_the_replaced_atom_Å": {"S": [2.4, 2.4, 2.4, 2.4, 2.4, 2.4]}, "by_charge": {"+1": {"no_atom_moved_in_this_functional": true, "nearest_atoms_Å": {"S": [2.33, 2.33, 2.4, 2.4, 2.41, 2.41]}, "guest_off_its_site_Å": 0.29, "largest_move_of_a_host_atom_Å": 0.16, "the_cell's_moment_μB": 0, "highest_filled_orbital": {"eV": -0.09, "percent_on_the_guest": 12}, "lowest_empty_orbital": {"eV": 0.53, "percent_on_the_guest": 19}}, "0": {"no_atom_moved_in_this_functional": true, "nearest_atoms_Å": {"S": [2.34, 2.34, 2.39, 2.39, 2.39, 2.39]}, "guest_off_its_site_Å": 0.28, "largest_move_of_a_host_atom_Å": 0.16, "the_cell's_moment_μB": 1, "moment_on_the_guest_μB": 0.17, "highest_filled_orbital": {"eV": 0.37, "percent_on_the_guest": 19}, "lowest_empty_orbital": {"eV": 0.75, "percent_on_the_guest": 17}}, "-1": {"is_settled": false, "nearest_atoms_Å": {"S": [2.29, 2.31, 2.33, 2.38, 2.42], "Mo": [2.77]}, "guest_off_its_site_Å": 0.58, "largest_move_of_a_host_atom_Å": 0.34, "the_cell's_moment_μB": 0, "highest_filled_orbital": {"eV": 0.14, "percent_on_the_guest": 12}, "lowest_empty_orbital": {"eV": 0.73, "percent_on_the_guest": 16}}, "-2": {"no_atom_moved_in_this_functional": true, "nearest_atoms_Å": {"S": [2.31, 2.31, 2.34, 2.35, 2.43], "Mo": [2.74, 2.74]}, "guest_off_its_site_Å": 0.69, "largest_move_of_a_host_atom_Å": 0.39, "the_cell's_moment_μB": 1, "moment_on_the_guest_μB": 0.18, "highest_filled_orbital": {"eV": 0.34, "percent_on_the_guest": 18}, "lowest_empty_orbital": {"eV": 0.66, "percent_on_the_guest": 17}}}}, "HSE06": {"moments_and_shares": "Hirshfeld's and Voronoi's, in our DFT code", "nearest_atoms_of_the_replaced_atom_Å": {"S": [2.39, 2.39, 2.39, 2.39, 2.39, 2.39]}, "by_charge": {"+1": {"nearest_atoms_Å": {"S": [2.32, 2.32, 2.39, 2.39, 2.39, 2.39]}, "guest_off_its_site_Å": 0.28, "largest_move_of_a_host_atom_Å": 0.16, "the_cell's_moment_μB": 0, "highest_filled_orbital": {"eV": -0.25, "percent_on_the_guest": 8}, "lowest_empty_orbital": {"eV": 0.96, "percent_on_the_guest": 15}}, "0": {"nearest_atoms_Å": {"S": [2.32, 2.32, 2.36, 2.36, 2.39, 2.39]}, "guest_off_its_site_Å": 0.3, "largest_move_of_a_host_atom_Å": 0.19, "the_cell's_moment_μB": 1, "moment_on_the_guest_μB": 0.15, "highest_filled_orbital": {"eV": 0.1, "percent_on_the_guest": 14}, "lowest_empty_orbital": {"eV": 1.2, "percent_on_the_guest": 13}}, "-1": {"nearest_atoms_Å": {"S": [2.27, 2.29, 2.32, 2.38, 2.41], "Mo": [2.76]}, "guest_off_its_site_Å": 0.6, "largest_move_of_a_host_atom_Å": 0.35, "the_cell's_moment_μB": 0, "highest_filled_orbital": {"eV": -0.01, "percent_on_the_guest": 7}, "lowest_empty_orbital": {"eV": 1.1, "percent_on_the_guest": 12}}, "-2": {"nearest_atoms_Å": {"S": [2.28, 2.3, 2.32, 2.33, 2.44], "Mo": [2.73, 2.77]}, "guest_off_its_site_Å": 0.68, "largest_move_of_a_host_atom_Å": 0.38, "the_cell's_moment_μB": 1, "moment_on_the_guest_μB": 0.16, "highest_filled_orbital": {"eV": 0.18, "percent_on_the_guest": 13}, "lowest_empty_orbital": {"eV": 1.12, "percent_on_the_guest": 11}}}}, "DD-RSH-CAM": {"moments_and_shares": "Hirshfeld's and Voronoi's, in our DFT code", "nearest_atoms_of_the_replaced_atom_Å": {"S": [2.39, 2.39, 2.39, 2.39, 2.39, 2.39]}, "by_charge": {"+1": {"nearest_atoms_Å": {"S": [2.32, 2.32, 2.39, 2.39, 2.39, 2.39]}, "guest_off_its_site_Å": 0.28, "largest_move_of_a_host_atom_Å": 0.16, "the_cell's_moment_μB": 0, "highest_filled_orbital": {"eV": -0.21, "percent_on_the_guest": 8}, "lowest_empty_orbital": {"eV": 0.95, "percent_on_the_guest": 14}}, "0": {"nearest_atoms_Å": {"S": [2.33, 2.33, 2.36, 2.36, 2.39, 2.39]}, "guest_off_its_site_Å": 0.29, "largest_move_of_a_host_atom_Å": 0.18, "the_cell's_moment_μB": 1, "moment_on_the_guest_μB": 0.15, "highest_filled_orbital": {"eV": 0.07, "percent_on_the_guest": 13}, "lowest_empty_orbital": {"eV": 1.2, "percent_on_the_guest": 12}}, "-1": {"nearest_atoms_Å": {"S": [2.27, 2.29, 2.32, 2.38, 2.42], "Mo": [2.77]}, "guest_off_its_site_Å": 0.6, "largest_move_of_a_host_atom_Å": 0.35, "the_cell's_moment_μB": 0, "highest_filled_orbital": {"eV": 0.02, "percent_on_the_guest": 7}, "lowest_empty_orbital": {"eV": 1.1, "percent_on_the_guest": 12}}, "-2": {"nearest_atoms_Å": {"S": [2.28, 2.3, 2.32, 2.33, 2.44], "Mo": [2.73, 2.77]}, "guest_off_its_site_Å": 0.67, "largest_move_of_a_host_atom_Å": 0.37, "the_cell's_moment_μB": 1, "moment_on_the_guest_μB": 0.17, "highest_filled_orbital": {"eV": 0.15, "percent_on_the_guest": 12}, "lowest_empty_orbital": {"eV": 1.14, "percent_on_the_guest": 11}}}}}, "structure": {"host": {"relaxed_in": "r²SCAN+rVV10", "relaxed_by": "our DFT code", "cell": {"a": 3.175, "c": 18.585}, "sites": [["Mo", "3a", 0, 0, 0], ["S", "3a", 0, 0, 0.2497], ["S", "3a", 0, 0, 0.417]], "starting_structure": "a measured one from the Crystallography Open Database"}, "defect_in_r²SCAN+rVV10": {"supercell_vectors_Å": [[6.351, -3.667, -6.195], [0.0, 7.333, -6.195], [6.351, 3.667, 6.195]], "the_16_nearest_atoms_from_the_guest_by_charge_Å": {"+1": [["S", 0.0, 1.7, 1.59], ["S", 0.0, 1.69, -1.61], ["S", -1.47, -1.21, 1.47], ["S", 1.47, -1.2, 1.47], ["S", -1.47, -1.21, -1.48], ["S", 1.47, -1.21, -1.47], ["Mo", 1.58, 2.51, -0.01], ["Mo", -1.58, 2.52, -0.01], ["Mo", 3.15, -0.29, 0.0], ["Mo", -3.15, -0.29, 0.0], ["Mo", 1.57, -3.15, 0.0], ["Mo", -1.56, -3.15, 0.0], ["S", 3.16, 1.54, 1.55], ["S", -3.16, 1.54, 1.55], ["S", 3.16, 1.54, -1.56], ["S", -3.16, 1.54, -1.56]], "0": [["S", 0.01, 1.7, -1.61], ["S", 0.01, 1.71, 1.6], ["S", -1.48, -1.18, -1.47], ["S", -1.48, -1.18, 1.47], ["S", 1.49, -1.17, 1.46], ["S", 1.49, -1.17, -1.46], ["Mo", -1.58, 2.52, 0.0], ["Mo", 1.6, 2.52, 0.0], ["Mo", -3.19, -0.28, 0.0], ["Mo", 3.22, -0.28, 0.0], ["Mo", -1.57, -3.13, 0.0], ["Mo", 1.59, -3.13, 0.0], ["S", -3.16, 1.55, -1.55], ["S", -3.16, 1.55, 1.56], ["S", 3.18, 1.55, -1.55], ["S", 3.18, 1.56, 1.56]], "-1, not settled": [["S", 1.3, -1.13, -1.5], ["S", 1.16, -1.0, 1.73], ["S", -0.55, 1.79, -1.38], ["S", -0.59, 1.61, 1.66], ["S", -1.99, -0.88, -1.05], ["Mo", 2.76, -0.15, 0.15], ["Mo", 1.04, 2.66, 0.19], ["Mo", 1.12, -2.81, 0.22], ["S", -2.35, -1.09, 2.03], ["Mo", -2.2, 2.69, 0.23], ["S", 2.68, 1.76, -1.35], ["Mo", -2.15, -2.78, 0.38], ["S", 2.65, 1.72, 1.73], ["Mo", -3.76, -0.06, 0.36], ["S", -0.57, -3.69, -1.26], ["S", -0.5, -3.7, 1.83]], "-2": [["S", -0.57, 1.72, -1.42], ["S", 1.2, -1.36, -1.42], ["S", 1.02, -1.26, 1.68], ["S", -0.57, 1.53, 1.69], ["S", -1.93, -1.12, -0.98], ["Mo", 2.71, -0.38, 0.19], ["Mo", 1.03, 2.53, 0.19], ["Mo", -2.19, 2.52, 0.24], ["S", 2.66, 1.53, -1.32], ["S", -2.3, -1.33, 2.03], ["Mo", 1.08, -3.16, 0.24], ["S", 2.6, 1.5, 1.74], ["Mo", -3.74, -0.32, 0.39], ["Mo", -2.14, -3.09, 0.39], ["S", -3.73, 1.47, -1.24], ["S", -0.59, -3.98, -1.25]]}}}, "notes": {"on all the methods": ["Charges from +3 to −3 were calculated, in a supercell of 48 atoms whose images lie 9.6 Å apart. There, at one mean-value k-point, away from Γ, VASP relaxed 120 defect structures with PBEsol, and then, with r²SCAN+rVV10, the best at each charge that the defect held. A relaxation stops, often at its first step in the second functional, once it is predicted to gain under 4 meV more in the first or 8 meV in the second (16 after its first step), and that gain is counted. One that runs out of steps may have up to 50 meV left. The size correction (after Kumagai and Oba) uses a static permittivity of 5.9 to 14.9 by axis. That correction takes the crystal as uniform, and served for the search's comparisons of sites, structures and spins in PBEsol and r²SCAN+rVV10, and for relaxation energies. For the formation energies and levels it was then replaced, in each functional and supercell, by a like correction for a Gaussian charge in a stack of dielectric slabs, one for each layer, with 0.7 Å of vacuum between them and the same overall permittivities. That includes a dipole across the nearest gap between layers, whose size was matched to the far atoms' potentials. None of the tests against measurements used the slabs. Of the structures in PBEsol, 68 began from random distortions, at charges of +3, +2, +1, 0, −1, −2 and −3. Where PBEsol left other forms near the best there, the lowest few were relaxed in r²SCAN+rVV10 too. Last, ten in PBEsol began from the best structure of a nearby charge. That stage found no clearly lower state that is counted. Since the first supercell's size can decide between close structures, four more of them, at charges of 0 and −1, were relaxed in r²SCAN+rVV10 in a larger one too. No clearly lower state came of that.", "Only the nearest neighbours are listed, so longer bonds may be left out.", "Every value leaves out spin–orbit coupling, which in r²SCAN+rVV10 narrows the host's gap by 0.03 eV (3%). It is strong in the 5d shell of Ir, so any level or spin that involves that shell is less sure.", "The host was relaxed with its symmetry kept. On a coarser k-mesh that both codes took, VASP's gap with the supercell's PAW files differs from our DFT code's in HSE06 by +0.014 eV (+1.0%), and in DD-RSH-CAM by +0.005 eV (+0.4%).", "DD-RSH-CAM's share of exact exchange comes from the electronic permittivity in r²SCAN, and wasn't made self-consistent. Fitted to the screening in the random-phase approximation on r²SCAN's bands, its inverse range is 1.39 Å⁻¹.", "The search can still miss a lower structure. In 91 settled defects of a random sample, twelve further random starting structures at each charge that they held lowered the least energy at some Fermi level by over 0.1 eV in 11, in r²SCAN's first supercell. The median of those falls was 0.4 eV (17% of the gap), and the largest 1.9 eV. Counting unstable charges too, 27 of 424 states fell by over 0.1 eV. This record's values include no such further random structures.", "To scale any error here, 0.1 eV is 7% of this crystal's gap in HSE06. The tests and other runs of ours that the methods' notes cite mostly used earlier builds of the programs."], "on r²SCAN+rVV10": ["Aligned by the mean electrostatic potential, HSE06's valence-band top lies 0.29 eV below r²SCAN+rVV10's, and its conduction-band bottom 0.11 eV above r²SCAN+rVV10's, whose gap is 1.03 eV with the supercell's settings. Unless it is said below, a deep level stays put while those edges move, so its depth changes by that edge's shift.", "With r²SCAN+rVV10, VASP also relaxed the states that are stable or nearly so in a larger supercell, of 96 atoms whose images lie 12.7 Å apart, and corrected them likewise. That changed their energies by +0.08 eV at +2, +0.08 eV at +1, +0.08 eV at 0, +0.07 eV at −1, +0.09 eV at −2 and +0.05 eV at −3. In that cell they and the perfect crystal were last relaxed with four k-points in place of one, which by itself changed their energies by up to 0.11 eV. The results include those changes, while the structures and the relaxation that follows a capture are the first cell's. Any other charge takes the change of the nearest one that was repeated. Counting from the valence-band top, the first cell alone gave (+1/0) at 0.60 eV; (0/−1) at 0.81 eV; (−1/−2) at 1.32 eV.", "At a charge of −1, it has 5 S at 2.29 to 2.42 Å and 1 Mo at 2.77 Å, where Mo had 6 S at 2.40 Å (of which 1 S is now 3.29 Å away), and lies 0.6 Å off the site. At a charge of −2, with one unpaired electron and 57% of the atoms' spin on two Mo and one Ir, it has 5 S at 2.31 to 2.43 Å and 2 Mo at 2.74 Å, where Mo had 6 S at 2.40 Å (of which 1 S is now 3.34 Å away), and lies 0.7 Å off the site. At a charge of 0, with one unpaired electron and 66% of the atoms' spin on two Mo and one Ir, it has 6 S at 2.34 to 2.39 Å, where Mo had 6 S at 2.40 Å, and lies 0.3 Å off the site. At a charge of +1, it has 6 S at 2.33 to 2.41 Å, where Mo had 6 S at 2.40 Å, and lies 0.3 Å off the site.", "At a charge of −1 the defect can capture a hole from the valence-band top, which frees 0.79 eV. The atoms then move, by 7.2 amu^½ Å in mass-weighted distance, and give 0.17 eV to phonons, so the emission peaks at 0.62 eV. Any error in HSE06's gap passes into these energies. So this capture's relaxation probably includes a step from one well to another, which one pair of parabolas doesn't describe, and no phonon energy, Huang–Rhys factor, barrier or width is given. This isn't the light of a transition within Ir's own d or f shells, which wasn't calculated. In our tests of an earlier version of this method in GaN, emission peaks were 0.15 to 0.9 eV too low, or 4 to 26% of its gap.", "Each layer's mean position in its plane was held, since in a supercell one defect can make whole layers slide, as it couldn't in a large crystal. Where Ir has a partly filled d or f shell, its levels are less sure, since r²SCAN misplaces such a shell. The spin isn't settled, since in the first supercell, with two unpaired electrons the charge of −1 lies only about 0.15 eV higher than with none. That near the conduction-band bottom, and at so high a charge, (−1/−2) may not lie in the gap at all, given the error of the correction for the cell's size.", "These further numbers aren't settled. At a charge of −2 the search for a trapped hole found one that is bound by 1.09 eV, but only 20% of it lies on its leading atom.", "At a charge of −3, where it isn't stable, the last carriers may be the band's own, which only so small a cell holds near the defect. The size correction reaches 1.7 eV in the first supercell, so the energy at a charge of −3 is less sure. The level (−1/−2) lies inside r²SCAN's own conduction band, and would leave the gap if it moved with that edge to HSE06's. The charge 0 is stable by only 0.10 eV, which is within this method's error, so it may not be stable at all.", "The chemical potentials rest on energies at 0 K in r²SCAN+rVV10, by our DFT code, of the elements, the host and any competing phases, each relaxed within its symmetry and searched for lower magnetic states in small cells. Those phases were picked from lists of known and predicted crystals by earlier calculations and learned potentials' estimates, so one may have been missed. Unmeasured cells that seem to be only the host with a little of the guest weren't counted.", "The formation energy depends only on the difference between the two chemical potentials, and other pairs may give the same."], "on HSE06": ["Our DFT code then relaxed the perfect cell and ten of the defect's structures in HSE06, on the same lattice but without dispersion forces. The perfect cell's atoms moved by up to 0.02 Å, which gained 0.12 eV, and the defect's structures were given the same moves beforehand. The valence-band top and the gap of 1.30 eV are HSE06's by our DFT code for the crystal's own cell, whose atoms were relaxed likewise, but on a k-mesh and with its symmetry kept. That narrowed the gap by 0.13 eV.", "At each structure's end our DFT code searched for a lower electronic state, with the net spin free. The atoms were held in that search, so it can miss a state that is lower only once they have moved. For the states that count it found none more than 0.03 eV lower.", "With r²SCAN+rVV10, VASP also relaxed the states that are stable or nearly so in a larger supercell, of 96 atoms whose images lie 12.7 Å apart, and corrected them likewise. That changed their energies by +0.08 eV at +2, +0.08 eV at +1, +0.08 eV at 0, +0.07 eV at −1, +0.09 eV at −2 and +0.05 eV at −3. In that cell they and the perfect crystal were last relaxed with four k-points in place of one, which by itself changed their energies by up to 0.11 eV. HSE06 wasn't run in that cell, and its energies at those charges are given the same changes. Any other charge takes the change of the nearest one that was repeated.", "As the Fermi level rises through the gap, the defect's charge goes from +1 to 0, then −1, then −2. (+1/0) lies 0.44 eV above the valence-band top and 0.86 eV below the conduction-band bottom. (0/−1) lies 0.78 eV above the valence-band top and 0.52 eV below the conduction-band bottom. (−1/−2) lies 1.14 eV above the valence-band top and 0.16 eV below the conduction-band bottom.", "Counting from the valence-band top, the study from r²SCAN+rVV10's energies, in HSE06's gap of 1.43 eV on r²SCAN's structure, has (+1/0) at 0.59 eV; (0/−1) at 0.79 eV; (−1/−2) at 1.34 eV.", "At a charge of −1, it has 5 S at 2.27 to 2.41 Å and 1 Mo at 2.76 Å, where Mo had 6 S at 2.39 Å (of which 1 S is now 3.29 Å away), and lies 0.6 Å off the site. At a charge of 0, with one unpaired electron and 51% of the atoms' spin on one Mo, it has 6 S at 2.32 to 2.39 Å, where Mo had 6 S at 2.39 Å, and lies 0.3 Å off the site. At a charge of −2, with one unpaired electron and 72% of the atoms' spin on four Mo and one Ir, it has 5 S at 2.28 to 2.44 Å and 2 Mo at 2.73 to 2.77 Å, where Mo had 6 S at 2.39 Å (of which 1 S is now 3.33 Å away), and lies 0.7 Å off the site. At a charge of +1, it has 6 S at 2.32 to 2.39 Å, where Mo had 6 S at 2.39 Å, and lies 0.3 Å off the site.", "The defect's own relaxation in HSE06 gained 0.01 eV at +3, 0.01 eV at +2, 0.01 eV at +1, 0.05 eV at 0, 0.01 eV at −1, 0.04 eV at −2 and 0.01 eV at −3.", "At a charge of −1 the defect can capture a hole from the valence-band top, which frees 0.78 eV. The atoms then move, by 11.7 amu^½ Å in mass-weighted distance, and give 0.34 eV to phonons, so the emission peaks at 0.44 eV. Any error in HSE06's gap passes into these energies. So this capture's relaxation probably includes a step from one well to another, which one pair of parabolas doesn't describe, and no phonon energy, Huang–Rhys factor, barrier or width is given. This isn't the light of a transition within Ir's own d or f shells, which wasn't calculated. This hybrid's light, as it's calculated here, wasn't checked against measurement.", "Each layer's mean position in its plane was held, since in a supercell one defect can make whole layers slide, as it couldn't in a large crystal. Where Ir has a partly filled d or f shell, its levels are less sure, since its starting structures and spins come from semilocal functionals, and a hybrid too can misplace such a shell. That near the conduction-band bottom, and at so high a charge, (−1/−2) may not lie in the gap at all, given the error of the correction for the cell's size."], "on DD-RSH-CAM": ["Our DFT code then relaxed the perfect cell and ten of the defect's structures in DD-RSH-CAM, on the same lattice but without dispersion forces. The perfect cell's atoms moved by up to 0.02 Å, which gained 0.13 eV, and the defect's structures were given the same moves beforehand. The valence-band top and the gap of 1.32 eV are DD-RSH-CAM's by our DFT code for the crystal's own cell, whose atoms were relaxed likewise, but on a k-mesh and with its symmetry kept. That narrowed the gap by 0.13 eV. DD-RSH-CAM's share of exact exchange falls from 100% at short range to 8% at long range, which is the inverse of the crystal's electronic permittivity, and is half way between at 0.3 Å. Where a band edge is made of d levels whose shell isn't full, DD-RSH-CAM's gap can be far too wide: by 1 to 3 eV in the monoxides from MnO to NiO (Liu et al., 2020, J. Phys.: Condens. Matter 32, 015502). In our tests it is 0.7 eV too wide in TiO₂, whose shell is empty, and in LiCoO₂, whose cobalt has no moment, it is 6.5 eV where HSE06 gives 4.2.", "At each structure's end our DFT code searched for a lower electronic state, with the net spin free. The atoms were held in that search, so it can miss a state that is lower only once they have moved. For the states that count it found none more than 0.03 eV lower.", "With r²SCAN+rVV10, VASP also relaxed the states that are stable or nearly so in a larger supercell, of 96 atoms whose images lie 12.7 Å apart, and corrected them likewise. That changed their energies by +0.08 eV at +2, +0.08 eV at +1, +0.08 eV at 0, +0.07 eV at −1, +0.09 eV at −2 and +0.05 eV at −3. In that cell they and the perfect crystal were last relaxed with four k-points in place of one, which by itself changed their energies by up to 0.11 eV. DD-RSH-CAM wasn't run in that cell, and its energies at those charges are given the same changes. Any other charge takes the change of the nearest one that was repeated.", "As the Fermi level rises through the gap, the defect's charge goes from +1 to 0, then −1, then −2. (+1/0) lies 0.42 eV above the valence-band top and 0.91 eV below the conduction-band bottom. (0/−1) lies 0.76 eV above the valence-band top and 0.56 eV below the conduction-band bottom. (−1/−2) lies 1.11 eV above the valence-band top and 0.21 eV below the conduction-band bottom.", "Counting from the valence-band top, the study from r²SCAN+rVV10's energies, in HSE06's gap of 1.4 eV, has (+1/0) at 0.59 eV; (0/−1) at 0.79 eV; (−1/−2) at 1.34 eV. That puts (+1/0) 0.84 eV, (0/−1) 0.63 eV and (−1/−2) 0.09 eV below HSE06's conduction-band bottom.", "At a charge of −1, it has 5 S at 2.27 to 2.42 Å and 1 Mo at 2.77 Å, where Mo had 6 S at 2.39 Å (of which 1 S is now 3.29 Å away), and lies 0.6 Å off the site. At a charge of 0, with one unpaired electron and 50% of the atoms' spin on one Mo, it has 6 S at 2.33 to 2.39 Å, where Mo had 6 S at 2.39 Å, and lies 0.3 Å off the site. At a charge of −2, with one unpaired electron and 73% of the atoms' spin on four Mo and one Ir, it has 5 S at 2.28 to 2.44 Å and 2 Mo at 2.73 to 2.77 Å, where Mo had 6 S at 2.39 Å (of which 1 S is now 3.33 Å away), and lies 0.7 Å off the site. At a charge of +1, it has 6 S at 2.32 to 2.39 Å, where Mo had 6 S at 2.39 Å, and lies 0.3 Å off the site.", "The defect's own relaxation in DD-RSH-CAM gained 0.00 eV at +3, 0.00 eV at +2, 0.00 eV at +1, 0.04 eV at 0, 0.01 eV at −1, 0.04 eV at −2 and 0.01 eV at −3.", "At a charge of −1 the defect can capture a hole from the valence-band top, which frees 0.76 eV. The atoms then move, by 11.6 amu^½ Å in mass-weighted distance, and give 0.29 eV to phonons, so the emission peaks at 0.47 eV. Any error in DD-RSH-CAM's gap passes into these energies. So this capture's relaxation probably includes a step from one well to another, which one pair of parabolas doesn't describe, and no phonon energy, Huang–Rhys factor, barrier or width is given. This isn't the light of a transition within Ir's own d or f shells, which wasn't calculated. This hybrid's light, as it's calculated here, wasn't checked against measurement.", "Each layer's mean position in its plane was held, since in a supercell one defect can make whole layers slide, as it couldn't in a large crystal. Where Ir has a partly filled d or f shell, its levels are less sure, since its starting structures and spins come from semilocal functionals, and a hybrid too can misplace such a shell. That near the conduction-band bottom, and at so high a charge, (−1/−2) may not lie in the gap at all, given the error of the correction for the cell's size."]}, "run_times": ["HSE06 single point, with a search for lower states, in our DFT code (48 atoms): 13 s on one H100.", "HSE06 relaxation, with a search for lower states, in our DFT code (48 atoms): 10 s on one H200.", "HSE06 band edges of the host in our DFT code, 2 runs (3 atoms): 6 to 12 s each on 16 vCPUs (AMD EPYC).", "HSE06 relaxation of the host's own cell in our DFT code (3 atoms): 12 s on 8 vCPUs (AMD EPYC).", "HSE06 relaxation, with a search for lower states, in our DFT code, 11 runs (48 atoms): 331 to 2,155 s each on 8 vCPUs (AMD EPYC, Intel Xeon).", "DD-RSH-CAM single point, with a search for lower states, in our DFT code (48 atoms): 26 s on one H200.", "DD-RSH-CAM relaxation, with a search for lower states, in our DFT code (48 atoms): 13 s on one H200.", "DD-RSH-CAM band edges of the host in our DFT code, 2 runs (3 atoms): 7 to 18 s each on 16 vCPUs (AMD EPYC).", "DD-RSH-CAM relaxation of the host's own cell in our DFT code (3 atoms): 15 s on 8 vCPUs (Intel Xeon).", "DD-RSH-CAM relaxation, with a search for lower states, in our DFT code, 11 runs (48 atoms): 321 to 2,706 s each on 8 vCPUs (AMD EPYC, Intel Xeon).", "HSE06 single point, with a search for lower states, in our DFT code (48 atoms): 470 s on 8 vCPUs (Intel Xeon).", "DD-RSH-CAM single point, with a search for lower states, in our DFT code (48 atoms): 316 s on 8 vCPUs (AMD EPYC).", "HSE06 single point of a reference in our DFT code, 2 runs (1 atoms): 11 to 16 s each on 8 vCPUs (AMD EPYC).", "r²SCAN+rVV10 single point, with a search for lower states, in our DFT code, 5 runs (48 atoms): 99 to 236 s each on 8 vCPUs (AMD EPYC, AMD EPYC 9755, Intel Xeon).", "r²SCAN+rVV10 single point of a reference in our DFT code, 2 runs (1 atoms): 4 to 10 s each on 8 vCPUs (AMD EPYC, Intel Xeon).", "G₀W₀ of the host in our DFT code (3 atoms): 82 s on 16 vCPUs (Intel Xeon).", "G₀W₀ of a doped supercell in our DFT code, 2 runs (48 atoms): 38 to 39 s each on 16 vCPUs (AMD EPYC)."]}